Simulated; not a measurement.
{"formula": "Zn2SnGeN4", "space_group": "Pmn2_1", "property": "Raman spectrum", "method": {"name": "harmonic modes at Γ, from force constants, Born charges and Raman tensors by perturbation theory in r²SCAN, with Placzek's formula for a powder's areas at 532 nm and 300 K, off resonance", "program": "The DFT code, with our own scripts for the modes, their symmetries and their areas", "known_error": "In our tests on 40 insulators, half of 110 measured Raman lines were met within 1.4%, and nine in ten within 7%; the line of largest area was the one that is measured strongest in 8 of 10 crystals (whose spectra we took from memory), and no efficiency was set against a measured one."}, "notes": ["Strongest means of largest area. Widths aren't calculated, and a narrow line may stand taller.", "Only a few kinds of bond are examined in naming a mode's motion, so it may also stretch others.", "Stability away from Γ wasn't calculated.", "The values leave out spin–orbit coupling."], "caution": "Some of these results are doubtful; see the notes after them.", "values": {"lines_allowed_by_symmetry": 45, "strongest_line_cm-1": 612, "strongest_line_percent_of_area": 51, "strongest_line_efficiency_1e-9_per_cm_per_sr": 1100, "total_efficiency_1e-9_per_cm_per_sr": 2100, "lines": [{"frequency_cm-1": 106, "symmetry": "A2", "area_percent_of_strongest": 1, "kinetic_energy_and_motion": "Sn 63%, Ge 25%"}, {"frequency_cm-1": 114, "symmetry": "A1", "area_percent_of_strongest": 2, "kinetic_energy_and_motion": "Sn 49%, Zn 39%"}, {"frequency_cm-1": 117, "symmetry": "A2", "area_percent_of_strongest": "<1", "kinetic_energy_and_motion": "Zn 89%"}, {"frequency_cm-1": 136, "symmetry": "B2", "area_percent_of_strongest": "<1", "kinetic_energy_and_motion": "Sn 70%, Zn 19%"}, {"frequency_cm-1": 149, "symmetry": "A2", "area_percent_of_strongest": "<1", "kinetic_energy_and_motion": "Zn 94%"}, {"frequency_cm-1": 150, "symmetry": "B1", "area_percent_of_strongest": "<1", "kinetic_energy_and_motion": "Zn 55%, Sn 35%"}, {"frequency_cm-1": 156, "symmetry": "A1", "area_percent_of_strongest": "<1", "kinetic_energy_and_motion": "Zn 35%, Ge 33%, Sn 23%"}, {"frequency_cm-1": 163, "symmetry": "B1", "area_percent_of_strongest": "<1", "kinetic_energy_and_motion": "Zn 91%"}, {"frequency_cm-1": 165, "symmetry": "B2", "area_percent_of_strongest": "<1", "kinetic_energy_and_motion": "Zn 51%, Ge 36%"}, {"frequency_cm-1": 183, "symmetry": "A2", "area_percent_of_strongest": "<1", "kinetic_energy_and_motion": "Zn 96%"}, {"frequency_cm-1": 185, "symmetry": "B1", "area_percent_of_strongest": "<1", "kinetic_energy_and_motion": "Zn 93%"}, {"frequency_cm-1": 187, "symmetry": "A1", "area_percent_of_strongest": "<1", "kinetic_energy_and_motion": "Zn 45%, Sn 44%"}, {"frequency_cm-1": 194, "symmetry": "B2", "area_percent_of_strongest": "<1", "kinetic_energy_and_motion": "Zn 56%, Sn 29%"}, {"frequency_cm-1": 197, "symmetry": "A1", "area_percent_of_strongest": "<1", "kinetic_energy_and_motion": "Zn 72%"}, {"frequency_cm-1": 214, "symmetry": "B2", "area_percent_of_strongest": "<1", "kinetic_energy_and_motion": "Zn 56%, Sn 32%"}, {"frequency_cm-1": 259, "symmetry": "B2", "area_percent_of_strongest": "<1", "kinetic_energy_and_motion": "Zn 48%, Ge 45%"}, {"frequency_cm-1": 261, "symmetry": "A1", "area_percent_of_strongest": 1, "kinetic_energy_and_motion": "Ge 54%, Zn 23%, Sn 17%"}, {"frequency_cm-1": 268, "symmetry": "A2", "area_percent_of_strongest": "<1", "kinetic_energy_and_motion": "Ge 61%, Sn 27%"}, {"frequency_cm-1": 273, "symmetry": "A1", "area_percent_of_strongest": 8, "kinetic_energy_and_motion": "Zn 43%, Ge 39%"}, {"frequency_cm-1": 286, "symmetry": "B1", "area_percent_of_strongest": "<1", "kinetic_energy_and_motion": "Ge 53%, Sn 28%"}, {"frequency_cm-1": 299, "symmetry": "B2", "area_percent_of_strongest": "<1", "kinetic_energy_and_motion": "Ge 47%, Zn 28%, Sn 19%"}, {"frequency_cm-1": 423, "symmetry": "A2", "area_percent_of_strongest": "<1", "kinetic_energy_and_motion": "N 90%"}, {"frequency_cm-1": 441, "symmetry": "B1", "area_percent_of_strongest": "<1", "kinetic_energy_and_motion": "N 86%"}, {"frequency_cm-1": 465, "symmetry": "A1", "area_percent_of_strongest": 5, "kinetic_energy_and_motion": "N 88%"}, {"frequency_cm-1": 486, "symmetry": "A2", "area_percent_of_strongest": "<1", "kinetic_energy_and_motion": "N 94%"}, {"frequency_cm-1": 492, "symmetry": "B2", "area_percent_of_strongest": 4, "kinetic_energy_and_motion": "N 91%"}, {"frequency_cm-1": 502, "symmetry": "B1", "area_percent_of_strongest": 2, "kinetic_energy_and_motion": "N 99%"}, {"frequency_cm-1": 530, "symmetry": "A1", "area_percent_of_strongest": 16, "kinetic_energy_and_motion": "N 87%"}, {"frequency_cm-1": 546, "symmetry": "B1", "area_percent_of_strongest": "<1", "kinetic_energy_and_motion": "N 96%"}, {"frequency_cm-1": 549, "symmetry": "B2", "area_percent_of_strongest": "<1", "kinetic_energy_and_motion": "N 93%"}, {"frequency_cm-1": 560, "symmetry": "A2", "area_percent_of_strongest": "<1", "kinetic_energy_and_motion": "N 92%"}, {"frequency_cm-1": 565, "symmetry": "B2", "area_percent_of_strongest": 1, "kinetic_energy_and_motion": "N 89%"}, {"frequency_cm-1": 570, "symmetry": "B1", "area_percent_of_strongest": 2, "kinetic_energy_and_motion": "N 94%"}, {"frequency_cm-1": 585, "symmetry": "A2", "area_percent_of_strongest": 6, "kinetic_energy_and_motion": "N 95%"}, {"frequency_cm-1": 586, "symmetry": "A1", "area_percent_of_strongest": 9, "kinetic_energy_and_motion": "N 93%"}, {"frequency_cm-1": 612, "symmetry": "A1", "area_percent_of_strongest": 100, "kinetic_energy_and_motion": "N 95%"}, {"frequency_cm-1": 617, "symmetry": "B2", "area_percent_of_strongest": 14, "kinetic_energy_and_motion": "N 96%"}, {"frequency_cm-1": 645, "symmetry": "A2", "area_percent_of_strongest": 6, "kinetic_energy_and_motion": "N 89%; stretches Ge–N"}, {"frequency_cm-1": 648, "symmetry": "B1", "area_percent_of_strongest": 1, "kinetic_energy_and_motion": "N 90%; stretches Ge–N"}, {"frequency_cm-1": 680, "symmetry": "B2", "area_percent_of_strongest": 1, "kinetic_energy_and_motion": "N 93%; stretches Ge–N"}, {"frequency_cm-1": 682, "symmetry": "A1", "area_percent_of_strongest": 5, "kinetic_energy_and_motion": "N 95%; stretches Ge–N"}, {"frequency_cm-1": 700, "symmetry": "A1", "area_percent_of_strongest": 2, "kinetic_energy_and_motion": "N 95%; stretches Ge–N"}, {"frequency_cm-1": 708, "symmetry": "A1", "area_percent_of_strongest": 2, "kinetic_energy_and_motion": "N 98%; stretches Ge–N"}, {"frequency_cm-1": 713, "symmetry": "B2", "area_percent_of_strongest": "<1", "kinetic_energy_and_motion": "N 94%; stretches Ge–N"}, {"frequency_cm-1": 731, "symmetry": "B2", "area_percent_of_strongest": "<1", "kinetic_energy_and_motion": "N 97%; stretches Ge–N"}], "optical_modes_by_where_symmetry_allows_them": {"Raman": "10A2", "Raman and infrared": "13A1 + 9B1 + 13B2"}, "mean_electronic_permittivity": 6.29}, "structure": {"cell": {"a": 6.487, "b": 5.702, "c": 5.335}, "sites": [["Zn", "4b", 0.2492, 0.166, 0], ["Sn", "2a", 0, 0.3411, 0.5004], ["Ge", "2a", 0, 0.672, 0.0017], ["N", "2a", 0, 0.3608, 0.8885], ["N", "2a", 0, 0.6741, 0.3506], ["N", "4b", 0.2339, 0.8284, 0.8833]], "relaxed_in": "r²SCAN", "starting_structure": "a calculated one from the Alexandria database"}, "ground_state": {"method": "r²SCAN", "program": "dft", "energy_above_hull_meV_per_atom": 11, "magnetic_order": "none"}, "notes_on_the_results": {"notes": ["In the vibration at 612 cm⁻¹, with the largest move of an atom taken as 0.1 Å, the first-order changes of length include −0.04 to +0.06 Å for Ge–N (1.86 to 1.87 Å long), 0.00 to +0.07 Å for Zn–N (2.03 to 2.05 Å long, and changing most at 2.03) and −0.08 to −0.05 Å for Sn–N (2.06 to 2.07 Å long).", "For the three strongest lines, the sites with at least 15% of the kinetic energy are: N3 (62%) and N2 (22%) in the A1 line at 612 cm⁻¹; N1 (44%), N2 (27%) and N3 (16%) in the A1 line at 530 cm⁻¹; N2 (51%), N1 (28%) and N3 (17%) in the B2 line at 617 cm⁻¹. An element's sites are numbered in the structure's order.", "With a least direct gap of only 1.03 eV in r²SCAN, the Raman strengths are rough, and in our test a gap of 1.2 eV gave ZnO the wrong strongest line. They grow fast as a gap narrows, so any error in the gap shows in them, and a laser of 2.33 eV that is near the real gap, or above it, gives other strengths, by resonance.", "Polar modes are given at their transverse frequencies, with only the Raman area that is scattered within about 15 cm⁻¹ of those. Their longitudinal and oblique waves scatter at other frequencies, up to 756 cm⁻¹, and are left out of the lines, the total and the shares.", "The remaining notes are on the crystal's structure and ground state.", "At its size, the gap in r²SCAN is typically 20 to 40% too narrow, by our tests, and can be under half the real one."]}, "run_times": {"this_property": ["r²SCAN DFPT Γ-point phonons, permittivity and Born charges with their ground state (16 atoms, 120 k-points, 720-point k-mesh for the density and further k-points of its own for the field's response): 2.7 min on 16 vCPUs (AMD EPYC).", "r²SCAN DFPT Raman tensors and χ⁽²⁾ with their ground state (16 atoms, 80 k-points, 1,320-point k-mesh for the density and further k-points of its own for the field's response): 15 min on 16 vCPUs (AMD EPYC).", "Together these used 4.8 vCPU-hours."]}}